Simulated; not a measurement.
{"formula": "Fe5Sn", "space_group": "C2/m", "property": "magnetic moments under pressure", "method": {"name": "r²SCAN, from cells of slightly less and more volume with the shape and atoms relaxed, at 0 K", "program": "dft", "known_error": "In our tests of r²SCAN on three strongly magnetic metals, the net moment's fall with pressure was within 12% of the measured one in two of them, but three times too small in YFe₂, and in 29 crystals whose d ln m/d ln V was 1 or more, another meta-GGA found no magnetic order in half, and typically differed by a factor of two in the rest."}, "notes": ["The values leave out spin–orbit coupling.", "The remaining notes are on the crystal's structure and ground state.", "r²SCAN puts the magnetic metals Cr, Fe and Co too low in energy beside many of their compounds, so one that has been made can seem unstable, most of all where that element is among its competing phases. r²SCAN puts grey tin, the reference for Sn, about 0.1 eV per atom too far below white tin, the metal (against the real difference in Mehl et al., arXiv:2010.07168). So a metal's formation energy can be about 0.1 eV too high for each Sn atom, as our fit to measured intermetallics also finds, with a wide scatter. That changes its energy above the hull only where elemental Sn is a competing phase.", "r²SCAN can give a metal moments that are too large, or that the real one lacks, and can choose the wrong order."], "structure": {"cell": {"a": 8.914, "b": 4.179, "c": 5.203, "beta": 125.72}, "sites": [["Fe", "2a", 0, 0, 0], ["Fe", "4i", 0.3225, 0, 0.1401], ["Fe", "4i", 0.3449, 0, 0.6675], ["Sn", "2c", 0, 0, 0.5]], "relaxed_in": "r²SCAN", "starting_structure": "a calculated one from the Alexandria database"}, "values": {"log_moment_slope_with_log_volume": 0.58, "hydrostatic_bulk_modulus_GPa": 154}, "ground_state": {"method": "r²SCAN", "program": "dft", "energy_above_hull_meV_per_atom": 35, "magnetic_order": "ferromagnetic"}, "notes_on_the_results": {"notes": ["With 2% less and more volume (steps of 0.02 in ln V), and the shape and atoms relaxed, in the same magnetic order, the pressure changes by +3.24 and −2.91 GPa, which is a bulk modulus of 154 GPa. Each 1% of volume changes a by 0.35%, b by 0.34% and c by 0.35%, and the angles too.", "The integral of the spin density's size, which is 2.43 μB per atom, changes by −1.14% when squeezed and by +1.16% when stretched, so d ln m/d ln V is 0.58. The net moment changes by −0.124 and +0.129 μB per formula unit."]}, "run_times": {"this_property": ["r²SCAN relaxation in a fixed cell, 9 runs (6 atoms, 1,152 k-points, spin-polarised): from 19 s (2 steps) to 32 s (4 steps) on 16 vCPUs, summing to 3.7 min."]}}